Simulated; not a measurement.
{"formula": "Zn3MoN4", "space_group": "Pmn2_1", "property": "lattice thermal conductivity", "of": {"temperature_K": 300}, "method": {"name": "the phonons' Boltzmann equation with three-phonon, four-phonon and isotope scattering, and wave-like tunnelling between branches, on forces from r²SCAN", "program": "The DFT code, phono3py 4.13 and FourPhonon 1.3, with our own scripts for the force constants", "known_error": "In our test of r²SCAN near 300 K on 44 crystals that are bonded in three dimensions, it lay typically 13% above single crystals' measured values and 50% above polycrystals', and one in ten was off by a factor of 2."}, "notes": ["The crystal is taken as perfectly ordered, and any mixing of its elements on one kind of site, as in a solid solution, would usually lower the conductivity, and greatly if their masses differ widely.", "The conductivity is a mean over directions, for the perfect lattice as it is at 0 K, whether or not that survives to this temperature.", "The force constants were fitted to the forces in 86 randomly displaced supercells, with Born charges found by perturbation theory with r²SCAN.", "The strongest bonds set the cubic forces' share, which says little of a loosely held atom.", "The carriers' medians are weighted by the heat that each mode carries, and that of the free path needn't be the product of the other two. These medians follow whichever modes still carry the heat, so more scattering can raise them.", "Branches are counted from the lowest at each wavevector.", "The phonons' mesh has 441 wavevectors, and a listed mode's share of the heat is that of all its equivalent wavevectors together. The modes nearest Γ also stand for the longer waves that the mesh misses, so their shares, and those of the lowest frequencies, depend on the mesh.", "Tunnelling between branches is in the conductivity, and is left out of the shares of the heat and of the medians.", "The grains' walls are taken to scatter every phonon. The values by axis within one grain have the bulk crystal's tunnelling.", "An element's sites are numbered in the order in which the structure lists them.", "Wavevectors q are in the reciprocal axes of the conventional cell.", "The remaining notes are on the crystal's structure and ground state.", "The gap in r²SCAN is typically 20 to 30% too narrow, by our tests."], "values": {"conductivity_W_per_m_K": 31, "conductivity_by_axis_W_per_m_K": {"a": 30, "b": 29, "c": 35}, "isotopically_pure_conductivity_W_per_m_K": 34, "conductivity_in_100_nm_grains_W_per_m_K": 12, "conductivity_by_axis_within_one_100_nm_grain_W_per_m_K": {"a": 11, "b": 10, "c": 13}, "frequency_below_which_heat_is_carried_in_100_nm_grains_cm-1": {"50%": 94, "90%": 189}, "percent_of_heat_by_the_lowest_three_branches_in_100_nm_grains": 61, "lattice_thermal_diffusivity_mm2_per_s": 12, "isochoric_heat_capacity_MJ_per_m3_K": 2.58, "heat_carriers": {"median_free_path_nm": 220, "median_speed_km_per_s": 3.0, "median_lifetime_ps": 55, "percent_of_heat_capacity_that_carries_half_the_heat": 0.76}, "frequency_below_which_heat_is_carried_cm-1": {"50%": 63, "90%": 139}, "percent_of_heat_by_frequency_cm-1": {"0 to 40": 20, "40 to 60": 28, "60 to 80": 18, "80 to 100": 13, "100 to 120": 8, "120 to 140": 4, "140 to 160": 3, "160 to 180": 1, "over 180": 5}, "percent_of_heat_by_branch": {"1": 31, "2": 31, "3": 21, "4": 3, "5": 1, "6": 1, "7 to 48": 13}, "modes_that_carry_the_most_heat": [{"branch": 3, "at": "q = (1/7, 0, 0)", "equivalent_wavevectors": 2, "frequency_cm-1": 47, "speed_km_per_s": 6.3, "lifetime_ps": 140, "percent_of_heat": 3.1}, {"branch": 2, "at": "q = (1/7, 1/7, 1/9)", "equivalent_wavevectors": 8, "frequency_cm-1": 45, "speed_km_per_s": 3.5, "lifetime_ps": 140, "percent_of_heat": 3.1}, {"branch": 3, "at": "q = (0, 1/7, 0)", "equivalent_wavevectors": 2, "frequency_cm-1": 54, "speed_km_per_s": 6.2, "lifetime_ps": 110, "percent_of_heat": 2.7}, {"branch": 1, "at": "q = (1/7, 1/7, 1/9)", "equivalent_wavevectors": 8, "frequency_cm-1": 42, "speed_km_per_s": 3.1, "lifetime_ps": 150, "percent_of_heat": 2.7}, {"branch": 2, "at": "q = (0, 1/7, 1/9)", "equivalent_wavevectors": 4, "frequency_cm-1": 41, "speed_km_per_s": 3.8, "lifetime_ps": 160, "percent_of_heat": 2.4}, {"branch": 3, "at": "q = (0, 0, 1/9)", "equivalent_wavevectors": 2, "frequency_cm-1": 50, "speed_km_per_s": 7.0, "lifetime_ps": 87, "percent_of_heat": 2.2}, {"branch": 1, "at": "q = (1/7, 0, 0)", "equivalent_wavevectors": 2, "frequency_cm-1": 22, "speed_km_per_s": 3.1, "lifetime_ps": 400, "percent_of_heat": 2.1}, {"branch": 2, "at": "q = (0, 0, 1/9)", "equivalent_wavevectors": 2, "frequency_cm-1": 21, "speed_km_per_s": 3.0, "lifetime_ps": 440, "percent_of_heat": 2.1}], "heat_capacity_weighted_anharmonic_linewidth_percent_of_frequency": 1.1, "cubic_forces_at_classical_thermal_displacements_percent_of_harmonic": 16, "four_phonon_percent_of_heat_carrying_phonons_scattering": 7, "tunnelling_percent_of_conductivity": 1}, "structure": {"cell": {"a": 6.499, "b": 5.622, "c": 5.297}, "sites": [["Zn", "2a", 0, 0.1669, 0], ["Zn", "4b", 0.2486, 0.3323, 0.4989], ["Mo", "2a", 0, 0.8299, 0.5001], ["N", "2a", 0, 0.1429, 0.6163], ["N", "2a", 0, 0.8289, 0.1505], ["N", "4b", 0.2368, 0.6735, 0.6158]], "relaxed_in": "r²SCAN", "starting_structure": "a calculated one from the Materials Project"}, "ground_state": {"method": "r²SCAN", "program": "dft", "energy_above_hull_meV_per_atom": 0, "magnetic_order": "none"}, "notes_on_the_results": {"notes": ["The conductivity would be 7% higher without four-phonon scattering, and 1% lower in the relaxation-time approximation.", "Our own correction for the longest sound waves, which phono3py's mesh samples poorly, gives 16% of the conductivity.", "By the fitted force constants, the lowest optical mode at Γ is 108 cm⁻¹, moving the atoms mostly along a, with 91% of its kinetic energy on Zn (90% on Zn2); and the lowest mode of the waves that double the cell, at q = (0, 1/2, 0), is 73 cm⁻¹, moving the atoms mostly along a, with 62% of its kinetic energy on Zn (40% on Zn2 and 23% on Zn1), 24% on Mo and 14% on N.", "A separate calculation of its harmonic spectrum, by frozen waves, found no imaginary mode at its own wavevectors."]}, "run_times": {"this_property": ["Drawing of randomly displaced supercells: 2 s on 4 vCPUs (Intel Xeon).", "r²SCAN single point, 58 runs: from 7 s to 25 s (both of those: 80 atoms, 4 k-points) on 16 vCPUs, summing to 11 min.", "r²SCAN single point, 32 runs: from 12 s (48 atoms, 6 k-points) to 25 s (80 atoms, 3 k-points) on 4 vCPUs (AMD EPYC), summing to 9.6 min.", "r²SCAN DFPT permittivity and Born charges with their ground state (16 atoms, 96 k-points, further k-points of its own for the field's response): 17 s on 16 vCPUs (AMD EPYC).", "phono3py and FourPhonon, phonon Boltzmann transport with three-phonon scattering and randomly sampled four-phonon processes, after a fit of force constants to given forces (16 atoms, 441 three-phonon q-points): 3.4 min on 16 vCPUs (AMD EPYC).", "Together these used 4.6 vCPU-hours."]}}